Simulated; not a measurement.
{"series": "Capture at the levels of B_Al–Hf_Al in wurtzite AlN", "what_changes": "the charge", "about": "These values are gathered from the members' own records, and the series may have further members that aren't given here. A pair of members is compared in the methods that have both. The methods disagree on it if two put it in opposite orders, each by more than any stated margin, and it's otherwise too close to tell if one is within that margin. Signs are counted likewise. A percentage is null where the mean size is within the margin. Agreement between methods doesn't show that they're right.", "quantities": [{"quantity": "the level above the valence band, in eV", "methods_and_checks": ["DFT, in supercells of 120 to 224 sites, with the screened hybrid HSE06, r²SCAN with 1/ε∞ of exact exchange (DD-r²SCAN), the middle-range hybrid HISS and plain r²SCAN. Each has its own band edges and its own curves, along the line between the two charges' minima. A small v is a vacancy. HSE06's levels passed their lab check, missing 55 measured ones, mostly in Si, Ge and GaN, by 0.13 eV on average (10% of the gap), while HISS's and r²SCAN's failed it. HSE06's differences within a host missed by 0.14 eV, nearly their own mean size, its only three in oxides were about 0.4 eV too shallow, and no gate oxide or silicon nitride was checked."], "members": [{"member": "(+2/+1)", "note": "Its own record has further notes. It's outside the gap in r²SCAN.", "HSE06": 0.22, "DD-r²SCAN": 0.87, "HISS": 0.82, "r²SCAN": -0.25}, {"member": "(+1/0)", "note": "Its own record has further notes.", "HSE06": 4.67, "DD-r²SCAN": 5.2, "HISS": 5.23, "r²SCAN": 4.09}], "agreement": {"margin": 0.03, "all methods": {"on_each_member's_sign": {"agree": 1, "disagree": 1}, "on_each_pair's_order": {"agree": 1, "disagree": 0}}, "DD-r²SCAN against HSE06": {"on_each_member's_sign": {"agree": 2, "disagree": 0}, "on_each_pair's_order": {"agree": 1, "disagree": 0}, "mean_difference": 0.59, "mean_absolute_difference_as_percent_of_the_mean_size": 24.1, "mean_absolute_difference_in_changes_between_members_as_percent_of_their_mean_size": 2.7}, "HISS against HSE06": {"on_each_member's_sign": {"agree": 2, "disagree": 0}, "on_each_pair's_order": {"agree": 1, "disagree": 0}, "mean_difference": 0.58, "mean_absolute_difference_as_percent_of_the_mean_size": 23.7, "mean_absolute_difference_in_changes_between_members_as_percent_of_their_mean_size": 0.9}, "r²SCAN against HSE06": {"on_each_member's_sign": {"agree": 1, "disagree": 1}, "on_each_pair's_order": {"agree": 1, "disagree": 0}, "mean_difference": -0.525, "mean_absolute_difference_as_percent_of_the_mean_size": 21.5, "mean_absolute_difference_in_changes_between_members_as_percent_of_their_mean_size": 2.5}}}, {"quantity": "the mean of the two charges' relaxation energies, in eV", "methods_and_checks": ["DFT, in supercells of 120 to 224 sites, with the screened hybrid HSE06, r²SCAN with 1/ε∞ of exact exchange (DD-r²SCAN), the middle-range hybrid HISS and plain r²SCAN. Each has its own band edges and its own curves, along the line between the two charges' minima. A small v is a vacancy. These missed their lab check: 20 in HSE06, mostly in GaN, were too large by 0.17 eV on average (53% of their mean), as an offset and not a factor, though changes within a host were good to 28%."], "members": [{"member": "(+2/+1)", "note": "Its own record has further notes. HSE06's, DD-r²SCAN's, HISS's and r²SCAN's rest on an extended curve.", "HSE06": 1.39, "DD-r²SCAN": 1.55, "HISS": 1.68, "r²SCAN": 1.13}, {"member": "(+1/0)", "note": "Its own record has further notes.", "HSE06": 0.85, "DD-r²SCAN": 0.91, "HISS": 0.9, "r²SCAN": 0.86}], "agreement": {"margin": 0.03, "all methods": {"on_each_member's_sign": {"agree": 2, "disagree": 0}, "on_each_pair's_order": {"agree": 1, "disagree": 0}}, "DD-r²SCAN against HSE06": {"on_each_member's_sign": {"agree": 2, "disagree": 0}, "on_each_pair's_order": {"agree": 1, "disagree": 0}, "mean_difference": 0.11, "mean_absolute_difference_as_percent_of_the_mean_size": 9.8, "mean_absolute_difference_in_changes_between_members_as_percent_of_their_mean_size": 18.5}, "HISS against HSE06": {"on_each_member's_sign": {"agree": 2, "disagree": 0}, "on_each_pair's_order": {"agree": 1, "disagree": 0}, "mean_difference": 0.17, "mean_absolute_difference_as_percent_of_the_mean_size": 15.2, "mean_absolute_difference_in_changes_between_members_as_percent_of_their_mean_size": 44.4}, "r²SCAN against HSE06": {"on_each_member's_sign": {"agree": 2, "disagree": 0}, "on_each_pair's_order": {"agree": 1, "disagree": 0}, "mean_difference": -0.125, "mean_absolute_difference_as_percent_of_the_mean_size": 12.1, "mean_absolute_difference_in_changes_between_members_as_percent_of_their_mean_size": 50.0}}}]}